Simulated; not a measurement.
{"formula": "NaAg2Be2F7", "space_group": "R32", "property": "relaxed structure and formation energy", "method": {"name": "r²SCAN", "program": "dft", "known_error": "On oxides and halides in our tests, it missed measured formation enthalpies by 0.07 eV per atom and volumes by 1% on average. Its competing phases and elements may have used any of our builds. Put on one zero, their energies agreed within 0.13 meV per atom in nine of ten, but about one magnetic run in fifty ended in another state."}, "notes": ["The hull is built from a list of measured and predicted phases of these elements, in the same method. Most of those were relaxed by a learned potential and then loosely by DFT, which in a few left the potential's cell as it was.", "In our tests the cohesive energies of 22 transition metals missed by 0.4 eV per atom on average, and a compound carries its elements' errors in proportion.", "A label such as F1 counts that element's sites, in the structure's order.", "The formation energy is relative to bcc Na, fcc Ag, hcp Be and F₂ molecules.", "Our list of phases has no other structure of this formula, so none was compared.", "r²SCAN puts Cu's and Ag's filled d levels too high, so such a compound's gap is typically 1 to 2 eV too narrow, and can close."], "values": {"formation_energy_eV_per_atom": -2.614, "energy_above_hull_meV_per_atom": 44, "cohesive_energy_eV_per_atom": 4.33, "band_gap_eV": 2.81, "gap_is_direct": false, "least_direct_gap_eV": 2.93, "density_g_per_cm3": 4.36, "volume_Å3_per_atom": 12.36, "magnetic_order": "none", "dimensions_of_bonding": 3, "is_polar": false, "nearest_neighbours_Å": {"Be–F": 1.53, "Na–F": 2.29, "Ag–F": 2.47}, "neighbours": {"Na": "6 F at 2.29 Å [NaF₆ trigonal prism]", "Ag": "9 F (3 at 2.47, 3 at 2.72 and 3 at 2.89 Å) and 3 Ag at 2.91 Å", "Be": "4 F (3 at 1.53 and 1 at 1.60 Å) [BeF₄, with angles of 101 and 116°]", "F1": "2 Be at 1.60 Å (180° apart) and 6 Ag at 2.89 Å", "F2": "1 Be at 1.53 Å, 1 Na at 2.29 Å and 2 Ag at 2.47 and 2.72 Å"}, "shortest_distances_of_other_pairs_Å": {"Ag–Be": 3.2, "Be–Be": 3.2, "Na–Be": 3.42, "Na–Ag": 3.65}, "lowest_mixture_of_other_formulas": [{"formula": "Ag2BeF4", "space_group": "Pnma", "share_of_atoms": 0.583, "formation_energy_eV_per_atom": -2.177, "structure_is_by_analogy": true}, {"formula": "NaBeF3", "space_group": "C2/c", "share_of_atoms": 0.417, "formation_energy_eV_per_atom": -3.33, "structure_is_by_analogy": true}], "energy_above_that_mixture_meV_per_atom": 44}, "structure": {"cell": {"a": 4.993, "c": 20.612}, "sites": [["Na", "3a", 0, 0, 0], ["Ag", "6c", 0, 0, 0.1771], ["Be", "6c", 0, 0, 0.4224], ["F", "3b", 0, 0, 0.5], ["F", "18f", 0.0152, 0.3077, 0.5922]], "relaxed_in": "r²SCAN", "before_relaxation": {"source": "a calculated one from the Alexandria database", "space_group": "R32", "cell": {"a": 5.156, "c": 20.991}, "sites": [["Na", "3a", 0, 0, 0], ["Ag", "6c", 0, 0, 0.1876], ["Be", "6c", 0, 0, 0.423], ["F", "3b", 0, 0, 0.5], ["F", "18f", 0.0195, 0.3015, 0.5932]]}}, "notes_on_the_results": {"notes": ["DFT reaches this structure both by itself and after a learned potential has taken the relaxation's first steps. No distortion of lower symmetry was looked for, except any that an order of spins or orbitals brings, so the crystal may be unstable against one.", "Through its 6 F, Na shares faces with 2 Ag, and corners with 6 Ag and 6 Be. Through its 9 F, Ag shares faces with 1 Na and 3 Ag, edges with 6 Be, and corners with 3 Na and 9 Ag. Through its 4 F, Be shares edges with 6 Ag, and corners with 3 Na and 1 Be (Be–F–Be 180°).", "No moments survive from a start with parallel spins.", "The band gap is indirect, from the zone-boundary point k = (0, 0.5, 1) to Γ. The least direct gap lies at Γ. Here k is in the reciprocal axes of the conventional cell."]}, "run_times": {"relaxation_and_ground_state": ["The learned potential PET-MAD, first guess at the structure, which DFT may not use (12 atoms): 10 s on 4 vCPUs (Intel Xeon).", "r²SCAN single point, 2 runs (12 atoms, 108 k-points, spin-polarised): 21 to 22 s each on 4 vCPUs (Intel Xeon).", "r²SCAN relaxation, 2 runs (12 atoms): 13 s (49 k-points, 6 steps) and 21 s (108 k-points, 7 steps) on 4 vCPUs (Intel Xeon).", "r²SCAN relaxation (12 atoms, 320 k-points, 2 steps): 9 s on 16 vCPUs (Intel Xeon).", "r²SCAN single point with band energies, 2 runs (12 atoms, 108 k-points): 14 s (bands at 9 k-points) and 19 s (bands at 48 k-points) on 4 vCPUs (Intel Xeon).", "Together these used 10 vCPU-minutes."]}}